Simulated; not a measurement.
{"formula": "YRuSi", "space_group": "Pnma", "property": "Bader charges", "method": {"name": "r²SCAN, with Bader's analysis of the density", "program": "our DFT code", "known_error": "In our tests on over 100 crystals, our DFT code's and VASP's mean charges of an element differed by 0.01 e in the median, and by about 0.3 e at most, in perchlorates, where our DFT code's match a calculation with all the electrons."}, "notes": ["A Bader charge is not an oxidation state: in a salt it's usually smaller, and in an alloy it also counts how the atoms share the space.", "Our own script averages the atoms' charges, and gives any maximum of the density on a bond between two like atoms of a non-metal or metalloid to those atoms.", "Electrons between the atoms, as in an electride, count as an atom's unless the density has a maximum there.", "The remaining notes are on the crystal's structure and ground state.", "A real form can lie above another if it is made at high pressure or temperature. DFT can also misrank two forms, as r²SCAN puts rutile above anatase, and hcp Co above bcc."], "caution": "The crystal's structure or ground state is in some doubt; see the notes after the results.", "values": {"mean_charges_e": {"Y": 1.63, "Ru": -1.27, "Si": -0.35}, "mean_basin_volumes_Å3": {"Y": 14.7, "Ru": 21.6, "Si": 17.3}}, "structure": {"cell": {"a": 6.996, "b": 4.322, "c": 7.085}, "sites": [["Y", "4c", 0.0137, 0.25, 0.1871], ["Ru", "4c", 0.3477, 0.25, 0.9329], ["Si", "4c", 0.1942, 0.25, 0.6054]], "relaxed_in": "r²SCAN", "starting_structure": "a calculated one from the Materials Project"}, "ground_state": {"method": "r²SCAN", "program": "our DFT code", "energy_above_hull_meV_per_atom": 20, "magnetic_order": "none"}, "notes_on_the_results": {"notes": ["The remaining notes are on the crystal's structure and ground state.", "The crystal lies 20 meV per atom above another structure of this formula, one built by analogy with a form of GdRuSi, in space group P4/nmm."]}, "run_times": {"this_property": ["Our DFT code, r²SCAN single point with Bader charges (12 atoms, 400 k-points): 23 s on 4 vCPUs (AMD EPYC)."]}}